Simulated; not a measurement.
{"formula": "CaMg3Cu2", "space_group": "P6/mmm", "property": "plasma frequency and Fermi velocity", "method": {"name": "r²SCAN", "program": "The DFT code and BoltzTraP2 26.3.1", "known_error": "In our tests on 28 metals, its plasma frequencies missed the measured ones by 13% in the median and were mostly too high, most of all in the magnets Fe and FeSn, at 1.7 and 2.6 times the measured."}, "notes": ["BoltzTraP2 interpolated the bands from 360 irreducible k-points. The sums over the Fermi surface are at 300 K, without spin–orbit coupling. The plasma frequency is Drude's, unscreened. All electrons are taken to have one mean free path λ, which isn't calculated. Correlations that make electrons heavier are left out."], "structure": {"cell": {"a": 5.844, "c": 4.218}, "sites": [["Ca", "1a", 0, 0, 0], ["Mg", "3g", 0.5, 0, 0.5], ["Cu", "2c", "1/3", "2/3", 0]], "relaxed_in": "r²SCAN", "starting_structure": "a calculated one from the Alexandria database"}, "values": {"plasma_frequency_eV": 5.82, "rms_fermi_velocity_1e5_m_per_s": 8.21, "resistivity_times_mean_free_path_1e-16_ohm_m2": 13.1, "lowest_plasma_frequency_eV": 5.08, "highest_plasma_frequency_eV": 7.07, "resistivity_times_mean_free_path_along_best_axis_1e-16_ohm_m2": 9.58, "resistivity_times_mean_free_path_along_worst_axis_1e-16_ohm_m2": 16.1}, "ground_state": {"method": "r²SCAN", "program": "dft", "energy_above_hull_meV_per_atom": 94, "magnetic_order": "none"}, "notes_on_the_results": {"notes": ["The plasma frequency is 5.08 eV in the ab plane and 7.07 along c, with a root mean square of 5.82. On their own k-mesh, these sums have 0.40 states per eV and atom at the Fermi level.", "The resistivity times λ is 16.1 × 10⁻¹⁶ Ω m² in the ab plane and 9.58 along c, with a harmonic mean of 13.1."]}, "run_times": {"this_property": ["r²SCAN single point with band energies, 2 runs (6 atoms, 490 k-points): 11 s (bands at 144 k-points) and 14 s (bands at 60 k-points) on 4 vCPUs (Intel Xeon).", "r²SCAN single point with band energies, 3 runs (6 atoms, 490 k-points): from 4 s to 9 s (both of those: bands at 320 k-points) on 16 vCPUs, summing to 19 s.", "BoltzTraP2, band interpolation and Boltzmann transport, 3 runs (6 atoms, 5 bands): from 10 s (144 irreducible k-points) to 11 s (360 irreducible k-points) on 4 vCPUs (AMD EPYC), summing to 32 s.", "Together these used 8.9 vCPU-minutes."]}}